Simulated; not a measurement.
{"formula": "Ca2Pt2P", "space_group": "C2/c", "property": "orbital make-up of the electronic states", "method": {"name": "r²SCAN, with Löwdin's projections of the states", "program": "our DFT code", "known_error": "In our tests on 61 crystals, our DFT code and VASP agreed within 0.05 eV on a centre and 1 point on a share nine times in ten, but another choice of orbitals often changes a share by 10 to 60% of itself, and typically moves a centre by 0.1 eV, or by 0.3 for an early metal's d and 0.7 for a metal's p."}, "notes": ["Our DFT code projects the states on free atoms' orbitals, made orthogonal by Löwdin's method, and our own script averages over energy, so counts and shares are approximate.", "A shell's centre is the mean energy of the middle 80% of its filled states, over all its element's atoms, and its marks are the means around their 10% and 90% points. Its count includes its share of the bonds, so a formally empty shell has one too.", "Energies are from the Fermi level, and states are counted down to −12 eV, or −17 for P 3p. A shell may have gaps between its marks, so its centre is a mean and needn't be a level. Weight in a distant band can pull a mark far out, and the centre too.", "Densities of states are of both spins, and are converged to about 5%, except beside narrow peaks and in dips. Those at the Fermi level are averaged over about 0.1 eV, so beside a steep edge they take in its tail.", "The rest of the states lies in shells that aren't named, such as most elements' outer s, or in no orbital, as between the atoms. Most metals' empty p shells aren't projected on, so their neighbours' counts and shares take in part of that weight.", "The empty d shell of Ca is projected on for the shares, and not for the counts.", "The d shell of Ca is wide enough to take in part of the neighbours' states, so its weight at the Fermi level can be too high.", "These states are calculated without spin–orbit coupling, which would split Pt 5d."], "values": {"filled_shells": {"Pt 5d": {"electrons_per_atom": 9.2, "centre_eV": -3.6, "lower_mark_eV": -5.5, "upper_mark_eV": -2.0}, "P 3p": {"electrons_per_atom": 4.1, "centre_eV": -4.08, "lower_mark_eV": -6.6, "upper_mark_eV": -0.7}}, "states_at_the_fermi_level_per_eV_per_atom": 0.4, "mean_states_per_eV_per_atom_in_ranges_from_the_fermi_level": {"−1.5 to 0 eV": 0.34, "−0.3 to 0 eV": 0.38, "0 to 0.3 eV": 0.32, "0 to 1.5 eV": 0.41}, "shares_at_the_fermi_level_percent": {"Pt 5d": 30, "Ca 3d": 26, "P 3p": 25, "the rest": 19}, "states_at_the_fermi_level_per_eV_per_atom_of_its_element": {"Ca 3d": 0.27, "Pt 5d": 0.3, "P 3p": 0.5}}, "structure": {"cell": {"a": 9.534, "b": 5.468, "c": 7.863, "beta": 102.98}, "sites": [["Ca", "8f", 0.1518, 0.1214, 0.1585], ["Pt", "8f", 0.1256, 0.3832, 0.4869], ["P", "4e", 0, 0.6371, 0.25]], "relaxed_in": "r²SCAN", "starting_structure": "a calculated one from the Alexandria database"}, "ground_state": {"method": "r²SCAN", "program": "our DFT code", "energy_above_hull_meV_per_atom": 104, "magnetic_order": "none"}, "notes_on_the_results": {"notes": ["Within 1.5 eV of the Fermi level the density of states, per eV and atom and averaged over about 0.1 eV, is highest (0.67) at +0.80 eV. It stays above half of that from +0.58 to +1.23 eV. Within 1.5 eV of the Fermi level it is lowest (0.16) at −1.20 eV."]}, "run_times": {"this_property": ["Our DFT code, r²SCAN single point with density of states, 2 runs (10 atoms, 320 k-points, 1,764-point k-mesh for the density of states): 35 to 45 s each on 16 vCPUs (AMD EPYC).", "Of these, the runs added for the analysis of the shells (methods run: r²SCAN) used 9.3 vCPU-minutes.", "Of these, the runs added for the analysis of the Fermi level (methods run: r²SCAN) used 12 vCPU-minutes.", "A calculation may also rest on runs that weren't added for it."]}}